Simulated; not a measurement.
{"formula": "ZnS", "space_group": "P6_3mc", "property": "point defect", "of": {"defect": "Cu on Zn's site", "site": ["Zn", "2b", "1/3", "2/3", 0.4001]}, "method": {"name": "r²SCAN supercell at one k-point, searched from several starting structures in PBEsol, corrected for its size, and set against HSE06's band edges", "program": "VASP 6.6.1, with our DFT code for the band edges and the permittivity, and pydefect 0.10.1 for the correction", "known_error": "Twenty-four acceptors' levels were 0.26 eV from measured ones on average, and mostly too deep; formation energies were 0.5 eV off for Schottky and Frenkel pairs, nearly all in halides, and a like calculation of neutral oxygen vacancies was 0.8 eV off."}, "notes": ["Where Cu has a partly filled d or f shell, its levels are less sure, since r²SCAN misplaces such a shell.", "The remaining notes are on the crystal's structure and ground state.", "The gap in r²SCAN is typically 20 to 30% too narrow, by our tests."], "caution": "Some of these results are doubtful; see the notes after them.", "values": {"host_band_gap_eV": 3.38, "stable_charges": [0, -1], "transition_levels": [{"charges": "0/-1", "above_valence_band_eV": 1.2, "below_conduction_band_eV": 2.19}], "formation_energy_with_fermi_level_at_valence_band_top_eV": {"+1": 0.55, "0": 0.54, "-1": 1.73}, "formation_energy_with_fermi_level_in_mid_gap_eV": 0.04, "growth_for_these_energies": {"favours_the_defect": "most", "chemical_potentials_from_elements_at_0_K_eV": {"Cu": -0.2, "Zn": -1.59}, "in_equilibrium_with": ["solid CuS from the Materials Project"]}, "unpaired_electrons": {"0": 1, "-1": 0}, "capture_of_a_carrier": {"charge_before": 0, "captures": "electron", "zero_phonon_line_eV": 2.19, "relaxation_energy_eV": 0.23, "mean_phonon_energy_meV": 34, "huang_rhys_factor": 6.7, "classical_barrier_to_nonradiative_capture_eV": 4.16, "emission_peak_if_radiative_eV": 1.96, "emission_width_at_300_K_eV": 0.27}}, "measured": ["Measured on ZnS (zinc blende, F-43m): defect level above the valence band 1.2 eV (for Cu, acceptor).", "Measured on ZnS (phase not stated): defect level above the valence band 1250 meV (for Cu, acceptor).", "Measured on ZnS (phase not stated): defect level above the valence band 1.15 eV (for Cu, singly charged activator (acceptor), optical)."], "structure": {"cell": {"a": 3.811, "c": 31.137}, "sites": [["Zn", "2a", 0, 0, 0], ["Zn", "2a", 0, 0, 0.2002], ["Zn", "2b", "1/3", "2/3", 0.1001], ["Zn", "2b", "1/3", "2/3", 0.4001], ["Zn", "2b", "1/3", "2/3", 0.8001], ["S", "2a", 0, 0, 0.0749], ["S", "2a", 0, 0, 0.2751], ["S", "2b", "1/3", "2/3", 0.1752], ["S", "2b", "1/3", "2/3", 0.475], ["S", "2b", "1/3", "2/3", 0.8751]], "relaxed_in": "r²SCAN", "starting_structure": "a measured one from the Crystallography Open Database"}, "ground_state": {"method": "r²SCAN", "program": "our DFT code", "energy_above_hull_meV_per_atom": 0, "magnetic_order": "none"}, "notes_on_the_results": {"notes": ["Charges from +1 to −3 were calculated, in a supercell of 180 atoms whose images lie 11.4 Å apart. There, at one mean-value k-point, away from Γ, VASP relaxed 18 defect structures with PBEsol, and then, with r²SCAN, the best at each charge that the defect held. A relaxation stops, often at its first step in the second functional, once it is predicted to gain under 4 meV more in the first or 8 meV in the second, and that gain is counted. One that runs out of steps may have up to 50 meV left. The size correction (after Kumagai and Oba) uses a static permittivity of 8.5 to 8.6 by axis. Of three sites it is on the one that is lowest at a charge of −1, by 0.00 and 0.03 eV in PBEsol. Its other charges were started only there, and on another site its levels may differ. Of the five sites that Zn has, only three were calculated.", "Aligned by the mean electrostatic potential, HSE06's valence-band top lies 0.46 eV below r²SCAN's, and its conduction-band bottom 0.20 eV above r²SCAN's, whose gap is 2.72 eV with the supercell's settings. Unless it is said below, a deep level stays put while those edges move, so its depth changes by that edge's shift.", "No positive state was found to be stable in the gap (though the crossing (+1/0) lies only 0.02 eV inside the valence band).", "At a charge of −1, it has 4 S at 2.30 Å, where Zn had 4 S at 2.33 Å. At a charge of 0, with one unpaired electron and 46% of the atoms' spin on one Cu, it has 4 S at 2.30 Å, where Zn had 4 S at 2.33 Å.", "At a charge of 0 the defect can capture an electron from the conduction-band bottom, which frees 2.19 eV. The atoms then move, by 1.8 amu^½ Å in mass-weighted distance, and give 0.23 eV to phonons, so the emission peaks at 1.96 eV. Of that relaxation, 0.03 eV is the correction for the cell's size, mostly for the ions' polarisation beyond it. The motion and its forces are only those within the cell. By the forces that set off that motion, the phonons' mean energy is 34 meV, and so the Huang–Rhys factor is 6.7. That makes the band 0.21 eV wide at half its height in the cold, and 0.27 eV at 300 K. The two states' parabolas cross 4.2 eV up, which is the classical barrier to capture without light. Any error in HSE06's gap passes into these energies. Stiff modes rule the phonons' mean energy, so the Huang–Rhys factor is a lower bound. In our tests in GaN, this method's emission peaks were 0.15 to 0.9 eV too low.", "With the Fermi level less than 1.65 eV below the conduction-band bottom its energy is below zero, so it would form until it had pushed the Fermi level back.", "At a charge of +1, where it isn't stable, the last carriers may be the band's own, which only so small a cell holds near the defect. Only the nearest neighbours are listed, so longer bonds may be left out. HSE06 often makes so wide a gap too narrow, by a few tenths of an eV or, in the widest, by over 2 eV, so levels may lie further from one edge or both than is given, and one just inside the true gap may be missed. The edges' error also passes into the formation energies of charged states, and of those with a shallow or localised carrier.", "Another form of this crystal is 1 meV per atom lower, so this one may be unstable to a distortion that this supercell can't hold."]}, "run_times": {"this_property": ["Our DFT code, r²SCAN single point (20 atoms, 36 k-points): 9 s on 4 vCPUs (AMD EPYC).", "Our DFT code, HSE06 single point (20 atoms, 36 k-points): 36 s on 16 vCPUs (AMD EPYC).", "Our DFT code, r²SCAN single point with band energies (20 atoms, 64 k-points, bands at 4 k-points): 15 s on 4 vCPUs (AMD EPYC).", "Our DFT code, r²SCAN DFPT Γ-point phonons, permittivity and Born charges with their ground state (20 atoms, 49 k-points, further k-points of its own for the field's response): 92 s on 16 vCPUs (AMD EPYC).", "pydefect, finite-size charge corrections, 20 runs: 2 to 5 s each on 4 vCPUs, summing to 66 s.", "Its runs, timed or not, include those on the perfect crystal, and any on an element, but not those behind its hull of competing phases."]}}